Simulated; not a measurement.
{"formula": "CuCo5S8", "space_group": "F-43m", "property": "magnetic ground state among collinear orders", "method": {"name": "r²SCAN", "program": "dft", "known_error": "On metals of V to Ni other than oxides and halides in our tests, it told rightly whether a magnet has a net moment or is an antiferromagnet in 82 of 96, made strong magnets' net moments 14% too large on average, and gave moments to 13 of 22 that have no magnetic order. Its competing phases and elements may have used any of our builds. Put on one zero, their energies agreed within 0.13 meV per atom in nine of ten, but about one magnetic run in fifty ended in another state."}, "notes": ["The moments are spins alone, and a site's is that within a sphere whose radius is about 0.4 of its atom's shortest bond.", "A label such as Co1 counts that element's sites, in the structure's order.", "The polarisation is averaged over about 0.1 eV.", "In our tests r²SCAN made most magnetic metals' net moments too large, a few by over half. A weak moment can be several times too large, and even a large one may not be real.", "Without a U, r²SCAN can turn an insulating sulfide or selenide with moments into a metal, as r²SCAN did GaV₄S₈ in our tests, though most such metals had no gap in HSE06 either."], "caution": "Some of these results are doubtful; see the notes after them.", "structure": {"cell": {"a": 9.431}, "sites": [["Cu", "4a", 0, 0, 0], ["Co", "4c", 0.25, 0.25, 0.25], ["Co", "16e", 0.6259, 0.6259, 0.6259], ["S", "16e", 0.3861, 0.3861, 0.3861], ["S", "16e", 0.8625, 0.8625, 0.8625]], "relaxed_in": "r²SCAN", "starting_structure": "a calculated one from the Materials Project"}, "values": {"magnetic_order": "ferromagnetic", "kind_of_order_is_decided_in_this_method": true, "net_moment_μB_per_formula_unit": 2.0, "magnetisation_T": 0.11, "site_moments_μB": {"Cu": -0.06, "Co1": 1.89, "Co2": 0.04}, "spin_polarisation_at_fermi_level_percent": 93, "whole_band_gap_of_the_insulating_spin_eV": 0.51, "list_of_orders": [{"order": "parallel spins", "energy_meV_per_magnetic_atom": 0}, {"order": "spins opposed in 1/4 of the Co1–Co1 pairs at 6.67 Å", "energy_meV_per_magnetic_atom": 28}, {"order": "spins opposed in 2/3 of the Co1–Co1 pairs at 6.67 Å", "energy_meV_per_magnetic_atom": 36}, {"order": "spins opposed in half of the Co1–Co1 pairs at 6.67 Å", "energy_meV_per_magnetic_atom": 58}]}, "ground_state": {"method": "r²SCAN", "program": "dft", "energy_above_hull_meV_per_atom": 0}, "notes_on_the_results": {"notes": ["By their coarse meshes of k-points, the list's energies can be several meV off.", "This is the lowest state found from 24 collinear starts. The list's distances and energies, per magnetic atom, are from rougher runs with fewer k-points, on the structure relaxed from parallel spins. With the full k-points, and relaxed only where that promised a gain, the best other state of short period (spins opposed in 2/3 of the pairs at 6.67 Å) lies 37 meV per magnetic atom higher. An order that turns over less often, as with two layers up and two down, or unevenly, as with one spin in four, lies closer to parallel spins, at +30 meV per magnetic atom with the full k-points, but isn't counted as the best other state. The list leaves out the state without moments, which lies at +694. The atoms that count as magnetic here are 1/5 of the Co.", "The Co ions lie on a symmetry axis and, by a rough count from the net moment, may have their d level partly filled. Uniform strains that split it led to no clearly lower state, but no run started from a Jahn–Teller distortion that alternates from ion to ion. So r²SCAN could have missed a gap that needs such a distortion, or an order of the orbitals or charges.", "It is a half-metal, with its gap in the minority spin. The polarisation's average reaches an edge of that gap, so the polarisation isn't a half-metal's 100% in the other spin, and the crystal may only be near one."]}}